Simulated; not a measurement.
{"formula": "CaClF", "space_group": "P4/nmm", "property": "phonon spectrum", "method": {"name": "harmonic phonons by finite displacements in r²SCAN", "program": "The DFT code for the forces and phonopy 4.13 for the interpolation, with our own scripts for the force constants and sums", "known_error": "In our tests of r²SCAN on insulators without moments, the highest optical frequency at Γ, without any longitudinal shift, was typically 1.3% from the measured one (91 crystals) and the entropy at 298 K 1.2% (62), with nine in ten within about 6 and 4%, but one soft polar mode was 30% too low."}, "notes": ["The force constants are from frozen waves at 12 distinct wavevectors, on a superlattice that is at least 13 Å across.", "The LO–TO splitting is from Born charges and ε∞ found by perturbation theory with r²SCAN.", "The optical frequencies at Γ are without the shift of the longitudinal modes.", "The sums over the modes are given whether or not the crystal survives to each temperature, and leave out anharmonicity and thermal expansion.", "An instability between the calculated wavevectors could be missed, as could a weak one to a uniform strain.", "The Debye temperature is that of a Debye spectrum with the same mean frequency, and can lie far from the usual one, which rests on the sound waves.", "The dispersion's lines are in the reciprocal axes of the conventional cell, and run from Γ up to the wave that doubles the primitive cell. A point with * is interpolated, which is least sure for the lowest branches, and can make a real mode imaginary. At ζ = 0 the longitudinal modes have their shift for that direction.", "The remaining notes are on the crystal's structure and ground state.", "The gap of a halide in r²SCAN is typically 25 to 35% too narrow, by our tests."], "structure": {"origin_choice": 2, "cell": {"a": 3.867, "c": 6.871}, "sites": [["Ca", "2c", 0.25, 0.25, 0.1932], ["Cl", "2c", 0.25, 0.25, 0.6465], ["F", "2a", 0.75, 0.25, 0]], "relaxed_in": "r²SCAN", "starting_structure": "a measured one from the Crystallography Open Database"}, "values": {"has_imaginary_modes": false, "highest_frequency_cm-1": 440, "optical_frequencies_at_gamma_cm-1": [145, 145, 150, 150, 156, 187, 187, 188, 252, 252, 257, 268, 338, 338, 349], "highest_longitudinal_frequency_at_gamma_cm-1": 440, "frequencies_at_zone_boundary_cm-1": {"Z": [68, 68, 80, 100, 100, 153, 172, 172, 185, 185, 230, 251, 251, 257, 284, 338, 338, 439], "R": [106, 106, 134, 134, 138, 138, 150, 150, 204, 204, 264, 264, 295, 295, 295, 295, 336, 336], "M": [118, 118, 139, 139, 176, 176, 178, 178, 202, 202, 203, 203, 252, 252, 281, 281, 374, 374], "X": [127, 127, 133, 133, 155, 155, 155, 155, 185, 185, 253, 253, 292, 292, 295, 295, 340, 340], "A": [140, 140, 151, 151, 172, 172, 174, 174, 188, 188, 203, 203, 253, 253, 283, 283, 371, 371]}, "dispersion_cm-1": {"(ζ, 0, 0)": {"ζ = 0": [0, 0, 0, 145, 150, 150, 156, 172, 187, 187, 188, 252, 257, 268, 339, 339, 349, 385], "ζ = 1/8*": [37, 38, 64, 144, 147, 150, 161, 172, 183, 192, 199, 255, 256, 261, 334, 335, 346, 383], "ζ = 1/4": [73, 76, 119, 135, 148, 151, 152, 173, 188, 213, 218, 233, 264, 267, 323, 326, 339, 375], "ζ = 3/8*": [105, 114, 131, 134, 152, 154, 157, 161, 189, 199, 233, 250, 278, 278, 308, 312, 331, 360], "ζ = 1/2": [127, 127, 133, 133, 155, 155, 155, 155, 185, 185, 253, 253, 292, 292, 295, 295, 340, 340]}, "(ζ, ζ, 0)": {"ζ = 0": [0, 0, 0, 145, 150, 150, 156, 172, 187, 187, 188, 252, 257, 268, 339, 339, 349, 385], "ζ = 1/8*": [52, 53, 88, 138, 144, 160, 164, 173, 186, 192, 210, 247, 251, 262, 324, 333, 348, 382], "ζ = 1/4": [96, 101, 127, 142, 146, 152, 171, 187, 197, 214, 217, 235, 238, 270, 284, 312, 357, 374], "ζ = 3/8*": [112, 116, 140, 147, 156, 163, 175, 190, 197, 204, 218, 231, 242, 250, 278, 290, 368, 371], "ζ = 1/2": [118, 118, 139, 139, 176, 176, 178, 178, 202, 202, 203, 203, 252, 252, 281, 281, 374, 374]}, "(0, 0, ζ)": {"ζ = 0": [0, 0, 0, 145, 145, 150, 150, 187, 187, 188, 233, 252, 252, 257, 268, 339, 339, 440], "ζ = 1/8*": [21, 21, 26, 135, 135, 158, 158, 184, 187, 187, 232, 252, 252, 257, 271, 339, 339, 440], "ζ = 1/4*": [41, 41, 51, 122, 122, 165, 165, 172, 186, 186, 231, 251, 251, 257, 277, 338, 338, 440], "ζ = 3/8*": [58, 58, 71, 108, 108, 159, 171, 171, 186, 186, 231, 251, 251, 257, 282, 338, 338, 439], "ζ = 1/2": [68, 68, 80, 100, 100, 153, 172, 172, 185, 185, 230, 251, 251, 257, 284, 338, 338, 439]}}, "density_of_states": {"bin_width_cm-1": 25, "percent_of_modes": [0, 1, 2, 3, 8, 14, 13, 12, 5, 9, 9, 7, 4, 6, 6, 1, 0, 0]}, "mean_frequency_cm-1": 212, "mean_frequency_by_element_cm-1": {"Ca": 193, "Cl": 164, "F": 279}, "debye_temperature_of_the_mean_frequency_K": 406, "widest_gap_cm-1": 0, "zero_point_energy_meV_per_atom": 39.4, "vibrational_free_energy_meV_per_atom": {"50 K": 39, "100 K": 37, "200 K": 23, "298 K": -1, "600 K": -116, "1000 K": -328}, "vibrational_entropy_J_per_K_mol_atoms": {"50 K": 1.6, "100 K": 7.3, "200 K": 19.0, "298 K": 27.7, "600 K": 44.2, "1000 K": 56.8}, "isochoric_heat_capacity_J_per_K_mol_atoms": {"50 K": 4.3, "100 K": 12.7, "200 K": 20.3, "298 K": 22.7, "600 K": 24.3, "1000 K": 24.7}, "isochoric_specific_heat_at_298_K_J_per_g_K": 0.719, "mean_on_site_force_constant_N_per_m": {"Ca": 100, "Cl": 61, "F": 93}, "rms_displacement_along_one_axis_at_298_K_Å": {"Ca": 0.096, "Cl": 0.107, "F": 0.098}, "rms_displacement_along_one_axis_at_0_K_Å": {"Ca": 0.051, "Cl": 0.057, "F": 0.06}, "rms_displacement_by_axis_at_298_K_Å": {"Ca": {"c": 0.108, "perpendicular to c": 0.089}, "Cl": {"c": 0.107, "perpendicular to c": 0.107}, "F": {"c": 0.107, "perpendicular to c": 0.093}}}, "ground_state": {"method": "r²SCAN", "program": "dft", "energy_above_hull_meV_per_atom": 0, "magnetic_order": "none"}, "notes_on_the_results": {"notes": ["The zone's boundary is listed only where a wave doubles the cell. The softest mode there has 61% of its kinetic energy on Ca, 28% on F and 11% on Cl, and moves the atoms mostly perpendicular to c.", "The spectrum has no gap wider than 6 cm⁻¹."]}, "run_times": {"this_property": ["r²SCAN single point, 20 runs: from 6 s (6 atoms, 128 k-points) to 21 s (12 atoms, 64 k-points) on 4 vCPUs (AMD EPYC), summing to 4.4 min.", "r²SCAN single point, 18 runs (24 atoms, 32 k-points): 8 to 12 s each on 16 vCPUs (AMD EPYC), summing to 3.0 min.", "r²SCAN DFPT permittivity and Born charges with their ground state (6 atoms, 100 k-points, further k-points of its own for the field's response): 12 s on 4 vCPUs (AMD EPYC).", "phonopy, phonon spectrum and thermal properties from given force constants (6 atoms): 2 s on 4 vCPUs (Intel Xeon).", "phonopy, phonon density of states from given force constants (6 atoms): 1 s on 4 vCPUs (Intel Xeon).", "phonopy, phonon dispersion from given force constants (6 atoms): 1 s on 4 vCPUs (Intel Xeon).", "Together these used 67 vCPU-minutes."]}}